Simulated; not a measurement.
{"formula": "CdReO4Cl", "space_group": "C2/m", "property": "electric field gradients and quadrupole couplings", "method": {"name": "r²SCAN", "program": "dft", "known_error": "In our tests on 74 crystals, 83 quadrupole couplings of various elements lay typically 10% from the measured ones, and within 25% four times in five, though small ones can be far off."}, "notes": ["The gradients are for atoms at rest. Vzz is the tensor's principal value of largest size. A coupling is the size of eQVzz/h, for the isotope's tabulated quadrupole moment Q (Stone, IAEA, INDC(NDS)-0833, 2021). A site's number counts its element's sites in the structure's order. The gradients are calculated with harder PAW data than usual, which can change the gradients at elements other than Re by about a tenth.", "Spin–orbit coupling is left out, which can move the gradients at and beside Re. In our tests it moved some heavy elements' by next to nothing, and Bi's in Bi₂Se₃ by over half.", "The remaining notes are on the crystal's structure and ground state.", "The gap in r²SCAN is typically 20 to 30% too narrow, by our tests."], "structure": {"cell": {"a": 9.2, "b": 7.347, "c": 9.823, "beta": 119.72}, "sites": [["Cd", "4i", 0.1584, 0, 0.1992], ["Re", "4i", 0.3564, 0, 0.6578], ["O", "4i", 0.2079, 0, 0.4606], ["O", "4i", 0.4468, 0, 0.3236], ["O", "8j", 0.17, 0.3088, 0.2549], ["Cl", "4i", 0.157, 0, 0.9406]], "relaxed_in": "r²SCAN", "starting_structure": "a calculated one from the Alexandria database"}, "values": {"sites": {"Cd": {"Vzz_1e21_V_per_m2": 5.25, "asymmetry": 0.39}, "Re": {"Vzz_1e21_V_per_m2": 2.26, "asymmetry": 0.77, "Vzz_axis": "towards a neighbouring O", "isotope": "187Re", "quadrupole_coupling_size_MHz": 106, "highest_NQR_line_MHz": 29.1}, "O1": {"Vzz_1e21_V_per_m2": 3.8, "asymmetry": 0.03, "isotope": "17O", "quadrupole_coupling_size_MHz": 2.35, "highest_NQR_line_MHz": 0.705}, "O2": {"Vzz_1e21_V_per_m2": 3.97, "asymmetry": 0.14, "isotope": "17O", "quadrupole_coupling_size_MHz": 2.46, "highest_NQR_line_MHz": 0.735}, "O3": {"Vzz_1e21_V_per_m2": 4.09, "asymmetry": 0.12, "isotope": "17O", "quadrupole_coupling_size_MHz": 2.53, "highest_NQR_line_MHz": 0.758}, "Cl": {"Vzz_1e21_V_per_m2": -10.2, "asymmetry": 0.31, "isotope": "35Cl", "quadrupole_coupling_size_MHz": 20.2, "highest_NQR_line_MHz": 10.2}}}, "ground_state": {"method": "r²SCAN", "program": "dft", "energy_above_hull_meV_per_atom": 11, "magnetic_order": "none"}, "notes_on_the_results": {"notes": ["By Löwdin's projections, Re's d orbitals hold 4.56 electrons, and dxy + dx²−y² − (dxz + dyz)/2 − dz² is +0.01, with z along the axis of Vzz. These counts move charge from anions to cations, so they compare only between sites with like neighbours, and to about 0.03 electron. A positive imbalance makes Vzz more positive, but uneven p orbitals, which aren't counted, often outweigh it."]}, "run_times": {"this_property": ["r²SCAN single point with electric field gradients (14 atoms, 144 k-points, 800 eV cutoff): 22 s on 16 vCPUs (Intel Xeon).", "r²SCAN single point (14 atoms, 144 k-points): 14 s on 16 vCPUs (Intel Xeon).", "Together these used 9.6 vCPU-minutes."]}}